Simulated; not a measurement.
{"formula": "NaYTe4O10", "space_group": "P4_2/nbc", "property": "the gap and the moments in a hybrid functional", "method": {"name": "a hybrid functional, starting from the crystal as relaxed in r²SCAN", "program": "dft", "settings": {"hybrid": "B3LYP"}, "run_in": "B3LYP", "as_run": ["The DFT code calculated the crystal as relaxed in r²SCAN, with no atom moved, in B3LYP, which has 20% exact exchange at every range, with parameters fitted to molecules."], "in_general": "Bands and any moments are made self-consistent in the hybrid from the ground state's magnetic order, with atoms held and without spin–orbit coupling. The less a crystal screens, the more exact exchange it needs. In our tests against 125 nonmagnetic solids' measured gaps, HSE06 was mostly nearer where PBE0 gave under 5 eV, which averaged 0.5 too wide. PBE0 was nearer above. Beyond 6.5 eV both fell short. The DFT code gives the levels and the moments, and our own scripts find the band edges among them."}, "notes": ["The DFT code calculated the crystal as relaxed in r²SCAN, with no atom moved, in B3LYP, which has 20% exact exchange at every range, with parameters fitted to molecules."], "structure": {"origin_choice": 2, "cell": {"a": 8.987, "c": 13.429}, "sites": [["Na", "4c", 0.25, 0.25, 0.25], ["Y", "4a", 0.25, 0.25, 0], ["Te", "16k", 0.0343, 0.5574, 0.1208], ["O", "8j", 0.5473, 0.5473, 0.25], ["O", "16k", 0.0299, 0.1245, 0.9477], ["O", "16k", 0.0936, 0.1695, 0.3716]], "relaxed_in": "r²SCAN", "starting_structure": "a measured one from the Crystallography Open Database"}, "values": {"band_gap_by_B3LYP_in_eV": 4.92}, "notes_on_the_results": {"notes": ["Band gap (B3LYP): 4.92 eV, direct, at Γ. The valence bands are as high at a point near k = (0, 0, 0.22), to within 0.01 eV. r²SCAN's own gap is 3.74 eV, and direct. Here k is in the reciprocal axes of the conventional cell."]}, "run_times": {"this_calculation": ["B3LYP single point with band energies (64 atoms, 8 k-points, bands at 4 k-points): 71 s on 32 vCPUs (AMD EPYC)."]}}